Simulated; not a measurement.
{"formula": "YbCl2", "space_group": "Pbca", "property": "relaxed structure and ground state", "method": {"name": "HSEsol", "program": "our DFT code", "in_general": "The crystal is relaxed with density functional theory in our DFT code, a plane-wave PAW code, using HSEsol, a hybrid of PBEsol with a quarter of exact exchange at short range, with spin. DFT starts from a learned potential's guess (PET-MAD or PET-OMat) where that lies near the starting structure, and from the starting structure too where the guess goes far. A few collinear magnetic orders are tried wherever a moment survives, and the relaxation keeps the starting symmetry unless such an order lowers it. All this is at 0 K, for perfectly ordered crystals, without zero-point energy, spin–orbit coupling, a Hubbard U or long-range dispersion forces. Here r²SCAN relaxes each crystal first and searches its magnetic orders. HSEsol then relaxes it again on a coarser k-mesh, and its energy is corrected to the usual mesh by the change that r²SCAN shows between the two. In HSE06, where we tested it, that leaves an error of about 2 meV per atom in an insulator, and up to 20 in a metal. Where both functionals give a crystal no moments and a gap of over 0.15 eV, and r²SCAN shows that the coarser mesh displaces its structure, that is corrected in the same way.", "caveats": ["With divalent ytterbium a hybrid's gap can depend on the code. In HSE06, on the same structures of YbS, YbSe and YbTe, VASP's gap was narrower than that of our DFT code by 12 to 17%, which is about 0.1 eV. In those DFT code is probably nearer to HSE06's own result, since its all-electron and PAW gaps differed by 1% in YbSe, though no independent code has confirmed that. YbB₆ went the other way, with a small gap in VASP and none in our DFT code.", "HSEsol keeps HSE06's screening length, which HSE06's authors chose partly by its agreement with 13 solids' measured band gaps, and this crystal may have been among them."]}, "notes": ["Yb's 4f electrons are in the valence. Functionals often place such levels poorly, and we haven't tested HSEsol on them."], "values": {"volume_Å3_per_atom": 24.79, "density_g_per_cm3": 5.45, "formation_energy_eV_per_atom": -2.553, "band_gap_eV": 3.39, "least_direct_gap_eV": 3.39, "magnetic_order": "none"}, "structure": {"cell": {"a": 6.64, "b": 13.021, "c": 6.88}, "sites": [["Yb", "8c", 0.2318, 0.112, 0.0446], ["Cl", "8c", 0.0018, 0.0288, 0.7365], ["Cl", "8c", 0.1453, 0.7055, 0.3851]], "relaxed_in": "HSEsol", "starting_structure": "a calculated one from the Materials Project", "before_relaxation": {"space_group": "Pbca", "cell": {"a": 6.635, "b": 13.047, "c": 6.851}, "sites": [["Yb", "8c", 0.2323, 0.1123, 0.0446], ["Cl", "8c", 0.0001, 0.0276, 0.7378], ["Cl", "8c", 0.1372, 0.7086, 0.379]]}}, "notes_on_the_results": {"notes": ["Relaxed YbCl₂: space group Pbca, 24 atoms in the primitive cell, 24.79 Å³ per atom, 5.45 g/cm³", "Neighbours: Yb has 7 Cl at 2.74 to 2.87 Å. Cl1 has 4 Yb at 2.83 to 2.87 Å. Cl2 has 3 Yb (1 at 2.74, 1 at 2.76 and 1 at 2.83 Å).", "DFT ends in this structure both from the starting structure and from a learned potential's guess. Those two relaxations were in r²SCAN, from whose result HSEsol went on.", "Formation energy: −2.553 eV per atom, from fcc Yb (space group Fm-3m) and Cl₂ molecules.", "Magnetism: no moments.", "r²SCAN had relaxed the crystal to 24.83 Å³ per atom.", "Band gap (HSEsol): 3.39 eV, direct, at Γ. The valence bands are as high at the zone-boundary point k = (0.5, 0, 0), to within 0.01 eV. On this structure r²SCAN's gap is 1.35 eV, and direct. Here k is in the reciprocal axes of the conventional cell."]}, "run_times": {"this_calculation": ["Our DFT code, r²SCAN single point, 3 runs (24 atoms): from 8 s (8 k-points) to 1.7 min (18 k-points, spin-polarised) on 4 vCPUs (AMD EPYC), summing to 3.5 min.", "Our DFT code, r²SCAN single point, 2 runs (24 atoms, 64 k-points): 11 to 17 s each on 16 vCPUs (AMD EPYC).", "Our DFT code, r²SCAN relaxation, 2 runs (24 atoms, 18 k-points): 18 s (4 steps) and 36 s (7 steps) on 16 vCPUs (AMD EPYC).", "Our DFT code, HSEsol relaxation (24 atoms, 8 k-points, 4 steps): 4.0 min on 16 vCPUs (AMD EPYC).", "Our DFT code, r²SCAN single point with band energies, 2 runs (24 atoms, 18 k-points): 15 s (bands at 22 k-points) and 19 s (bands at 48 k-points) on 16 vCPUs (AMD EPYC).", "Our DFT code, HSEsol single point with band energies (24 atoms, 24 k-points, bands at 2 k-points): 4.7 min on 32 vCPUs (AMD EPYC).", "Together these used 4.3 vCPU-hours."]}}